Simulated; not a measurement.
{"formula": "BaMnVF7", "space_group": "C2/c", "property": "electric field gradients and quadrupole couplings", "method": {"name": "r²SCAN+U (U = 1.7 eV on Mn and 1 eV on V)", "program": "dft", "known_error": "In our tests on 74 crystals, none a known magnet or with a U, 83 quadrupole couplings lay typically 10% from the measured ones, but small ones can be far off, and in four salts with nearly degenerate d orbitals Fe's Mössbauer splittings were mostly 1.6 to 3 times too large."}, "notes": ["The gradients are for atoms at rest. Vzz is the tensor's principal value of largest size. A coupling is the size of eQVzz/h, for the isotope's tabulated quadrupole moment Q (Stone, IAEA, INDC(NDS)-0833, 2021). A site's number counts its element's sites in the structure's order.", "The gradients are those of the magnetic state, whose order, uneven filling of the orbitals or slight distortion can give a site a gradient or an asymmetry that the structure's symmetry forbids. Where it makes a site's atoms differ, the largest is given. An NQR line leaves out the hyperfine field of that order, which would split it.", "The remaining notes are on the crystal's structure and ground state.", "In our tests on five chlorides and bromides, the gap in r²SCAN with a U was up to 1.5 eV too narrow. We have tested no fluoride, whose gap may be several eV too narrow.", "r²SCAN+U can choose the wrong magnetic order, or give one to a crystal that really has none."], "caution": "Some of these results are doubtful; see the notes after them.", "structure": {"cell": {"a": 13.276, "b": 5.17, "c": 15.543, "beta": 89.9}, "sites": [["Ba", "8f", 0.1992, 0.4392, 0.3711], ["Mn", "8f", 0.0998, 0.4602, 0.125], ["V", "4a", 0, 0, 0], ["V", "4e", 0, 0.9346, 0.25], ["F", "8f", 0.0252, 0.3242, 0.8387], ["F", "8f", 0.0242, 0.1409, 0.3806], ["F", "8f", 0.0829, 0.3042, -0.0029], ["F", "8f", 0.1068, 0.202, 0.2331], ["F", "8f", 0.1184, 0.1892, 0.536], ["F", "8f", 0.1449, 0.2607, 0.7205], ["F", "8f", 0.2496, 0.0738, 0.8957]], "relaxed_in": "r²SCAN+U (U = 1.7 eV on Mn and 1 eV on V)", "starting_structure": "a calculated one from the Materials Project"}, "values": {"sites": {"Ba": {"Vzz_1e21_V_per_m2": -10.8, "asymmetry": 0.74, "isotope": "137Ba", "quadrupole_coupling_size_MHz": 61.7, "highest_NQR_line_MHz": 33.5}, "Mn": {"Vzz_1e21_V_per_m2": -3.59, "asymmetry": 0.87, "isotope": "55Mn", "quadrupole_coupling_size_MHz": 28.6, "highest_NQR_line_MHz": 7.73}, "V1": {"Vzz_1e21_V_per_m2": -8.52, "asymmetry": 0.2, "Vzz_axis": "towards a neighbouring F", "isotope": "51V", "quadrupole_coupling_size_MHz": 10.7, "highest_NQR_line_MHz": 2.29}, "V2": {"Vzz_1e21_V_per_m2": -3.99, "asymmetry": 0.18, "Vzz_axis": "along b", "isotope": "51V", "quadrupole_coupling_size_MHz": 5.02, "highest_NQR_line_MHz": 1.07}, "F1": {"Vzz_1e21_V_per_m2": 8.12, "asymmetry": 0.55}, "F2": {"Vzz_1e21_V_per_m2": 5.15, "asymmetry": 0.32}, "F3": {"Vzz_1e21_V_per_m2": 5.58, "asymmetry": 0.34}, "F4": {"Vzz_1e21_V_per_m2": 7.28, "asymmetry": 0.57}, "F5": {"Vzz_1e21_V_per_m2": 5.63, "asymmetry": 0.69}, "F6": {"Vzz_1e21_V_per_m2": 4.21, "asymmetry": 0.82}, "F7": {"Vzz_1e21_V_per_m2": 3.14, "asymmetry": 0.89}}}, "ground_state": {"method": "r²SCAN+U", "program": "dft", "energy_above_hull_meV_per_atom": 50, "magnetic_order": "ferromagnetic", "kind_of_order_is_decided_in_this_method": false}, "notes_on_the_results": {"notes": ["By Löwdin's projections, V1's d orbitals hold 3.07 electrons, and dxy + dx²−y² − (dxz + dyz)/2 − dz² is −0.68, with z along the axis of Vzz; V2's d orbitals hold 3.02 electrons, and dxy + dx²−y² − (dxz + dyz)/2 − dz² is −0.04, with z along the axis of Vzz. These counts move charge from anions to cations, so they compare only between sites with like neighbours, and to about 0.03 electron. A positive imbalance makes Vzz more positive, but uneven p orbitals, which aren't counted, often outweigh it.", "Where the asymmetry is near 1, Vzz's sign and axis say little.", "The remaining notes are on the crystal's structure and ground state.", "Another structure of this formula, one built by analogy with a form of BaMnFeF₇, in space group P2_1/c, lies 48 meV per atom below the crystal.", "The magnetic order is undecided, since the lowest states are too close to rank with confidence.", "The electrons with a U may settle in several states, and this is the lowest that a search found in this cell."]}, "run_times": {"this_property": ["r²SCAN+U single point with electric field gradients (40 atoms, 80 k-points, spin-polarised): 2.6 min on 16 vCPUs (AMD EPYC).", "r²SCAN+U single point (40 atoms, 80 k-points, spin-polarised): 2.5 min on 16 vCPUs (AMD EPYC).", "Together these used 81 vCPU-minutes."]}}